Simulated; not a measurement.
{"formula": "PdC10N2H10Cl4", "space_group": "C2/m", "property": "Bader charges", "method": {"name": "r²SCAN+rVV10, with Bader's analysis of the density", "program": "our DFT code", "known_error": "In our tests on over 100 crystals, our DFT code's and VASP's mean charges of an element differed by 0.01 e in the median, and by about 0.3 e at most, in perchlorates, where our DFT code's match a calculation with all the electrons."}, "notes": ["Sites are numbered by element in the order of the structure's list, and are given only where an element's atoms differ by 0.05 e or more.", "A Bader charge is not an oxidation state: in a salt it's usually smaller, and in an alloy it also counts how the atoms share the space.", "Our own script averages the atoms' charges, and gives any maximum of the density on a bond between two like atoms of a non-metal or metalloid to those atoms."], "caution": "The crystal's structure or ground state is in some doubt; see the notes after the results.", "values": {"mean_charges_e": {"N": -1.36, "H": 0.22, "Pd": 0.65, "C": 0.22, "Cl": -0.57}, "charges_of_unlike_sites_e": {"H1": 0.52, "H2": 0.12, "H3": 0.16, "C1": 0.03, "C2": 0.04, "C3": 0.49}, "mean_basin_volumes_Å3": {"N": 12.7, "H": 4.7, "Pd": 18.0, "C": 9.6, "Cl": 29.2}}, "structure": {"cell": {"a": 10.042, "b": 11.738, "c": 6.743, "beta": 130.19}, "sites": [["N", "4i", 0.2841, 0, 0.8389], ["H", "4i", 0.2175, 0, 0.6418], ["H", "8j", 0.0541, 0.3156, 0.6834], ["H", "8j", 0.2088, 0.3243, 0.1544], ["Pd", "2a", 0, 0, 0], ["C", "4i", 0.4553, 0, 0.3604], ["C", "8j", 0.0884, 0.3979, 0.7764], ["C", "8j", 0.1746, 0.3999, 0.0382], ["Cl", "8j", 0.1105, 0.1393, 0.3133]], "relaxed_in": "r²SCAN+rVV10", "starting_structure": "a measured one from the Crystallography Open Database"}, "ground_state": {"method": "r²SCAN+rVV10", "program": "our DFT code", "energy_above_hull_meV_per_atom": 180, "magnetic_order": "none"}, "notes_on_the_results": {"notes": ["The remaining notes are on the crystal's structure and ground state.", "In our tests on crystals of molecules, so narrow a gap in r²SCAN+rVV10 was typically 25 to 40% narrower than HSE06's."]}, "run_times": {"this_property": ["Our DFT code, r²SCAN+rVV10 single point with Bader charges (27 atoms, 150 k-points): 22 s on 16 vCPUs (Intel Xeon)."]}}